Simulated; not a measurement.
{"formula": "HoPt2Si2", "space_group": "P4/nmm", "property": "electron–phonon coupling and superconductivity", "method": {"name": "An attempt at harmonic phonons and their coupling to the electrons by linear response in r²SCAN, without spin–orbit coupling, and then at the isotropic Eliashberg equations, with an assumed μ* of 0.13, the conventional value (arXiv:cond-mat/9604124), which we take at the phonons' root mean square energy", "program": "our DFT code", "known_error": "In our tests, several metals that have been made had an imaginary phonon in PBEsol, and of the 48 that didn't, three had one in r²SCAN."}, "notes": ["Our DFT code relaxed the crystal again in r²SCAN, where its volume is the same. Linear response gave its harmonic phonons and their coupling to the electrons, on a mesh that stands for a supercell 12 Å wide. The electrons' smearing of 0.4 eV, with which the phonons were calculated, can hide a weak charge-density wave. For the sums over the Fermi surface, the phonons and their coupling were interpolated onto a much denser mesh.", "The 4f moments of Ho, which would break the pairs and could remove any transition, are left out. Spin–orbit coupling is left out, which may matter with Pt.", "The remaining notes are on the crystal's structure and ground state.", "Ho is calculated as trivalent, with its 4f electrons held in the core, so their moment and levels are left out. Its PAW file is pslibrary's, regenerated with an added f projector that was set by agreement with VASP.", "The ground state's values with spin–orbit coupling are our DFT code's without it, plus the changes that VASP finds in r²SCAN, since our DFT code can't add it with our PAW files that hold 4f electrons in the core."], "caution": "Some of these results are doubtful; see the notes after them.", "structure": {"origin_choice": 2, "cell": {"a": 4.15, "c": 9.864}, "sites": [["Ho", "2c", 0.25, 0.25, 0.2524], ["Pt", "2a", 0.75, 0.25, 0], ["Pt", "2c", 0.25, 0.25, 0.6252], ["Si", "2b", 0.75, 0.25, 0.5], ["Si", "2c", 0.25, 0.25, 0.8655]], "relaxed_in": "r²SCAN", "starting_structure": "a calculated one from the Materials Project"}, "values": {"electron_phonon_coupling_lambda": null, "superconducting_temperature_without_4f_moments_K": null}, "ground_state": {"method": "r²SCAN", "program": "our DFT code", "energy_above_hull_meV_per_atom": 0, "magnetic_order_without_4f_moments": "none"}, "notes_on_the_results": {"notes": ["No value is given. In r²SCAN it has an imaginary harmonic phonon, of 2.6i meV at q = (0.25, 0, 0.5) in the reciprocal axes of the cell that is given. The crystal may distort, or be held by its atoms' own motion, or the functional may be wrong. A mode this small can also come from too few k-points. In that phonon, Pt has 64% of the atoms' mean square displacement and Si 33%. That displacement is 100% in the plane of a and b. Of the mean square motion between Pt and its nearest neighbours (Si), 7% is along the bonds and the rest across them. There were 2 runs, in which the phonons' mesh, the k-points and the Fermi surface's mesh stood for supercells of the following widths. At 12, 35 and 94 Å, some phonons came out imaginary between the calculated wavevectors, and λ was 0.72. At 15, 31 and 92 Å, a calculated phonon was imaginary, at 2.6i meV. The last run that gave numbers is the one at 12, 35 and 94 Å.", "The run's numbers follow all the same. They may be far off.", "Coupling: λ = 0.72, with 0.43 states per eV per atom at r²SCAN's Fermi level. The phonons that couple have a logarithmic mean of 11.1 meV and a root mean square of 18.1 meV, so λ⟨ω²⟩ = 236 meV². That product goes inversely as the mass of the atoms that move, so it weighs light atoms most, and compares the strength of scattering only between crystals of like masses. The highest phonon is 50.5 meV.", "Phonons under 9.5 meV give half of λ. By wavevector, the 44% of the zone that couples most strongly gives half. The three lowest of the 30 branches give 37%. By the atoms that move, Ho gives 0.15, Pt gives 0.44 and Si gives 0.14.", "Transition: the isotropic Eliashberg equations give 3.3 K with an assumed repulsion of μ* = 0.13 at the phonons' root mean square energy, 4.4 K with 0.10 and 2.4 K with 0.16. McMillan's formula gives 3.7 K, and Allen and Dynes's 3.9 K.", "The anisotropic equations, which let the gap vary over the Fermi surface as it can in a clean crystal, and follow the density of states away from the Fermi level, give 4.0 K. At a quarter of that temperature, the middle 90% of the states at the Fermi level have gaps of 0.35 to 0.84 meV, a spread of 91% of their mean.", "The coupling makes the electrons 1 + λ = 1.72 times as heavy, and with that their heat capacity over the temperature is γ = 8.81 mJ/(mol K²) per formula unit. The bands alone give a plasma energy of E = 5.1 eV and a Fermi speed of v = 0.63 × 10⁶ m/s, in the mean over directions. Without defects, the London penetration depth is then ħc√(1 + λ)/E = 50 nm. Mitrović's fit gives a superconducting gap of Δ = 0.514 meV for the isotropic transition, and so a coherence length of ħv/(πΔ(1 + λ)) = 149 nm.", "With an eighth of the points on the mesh for the Fermi surface, λ comes out 2% lower, and the transition 0.2 K lower. The full mesh's density of states is within 3% of the converged one. These numbers are from the run at 12, 35 and 94 Å. At q = (0, 0, 0.5), q = (0.5, 0, 0.5) and q = (0.5, 0.5, 0.5) in the reciprocal axes of the cell that is given, where a distortion would double the primitive cell, the phonons are merely interpolated, so an instability there could be missed. The usual correction of the interpolated phonons, from a finer mesh of k-points, couldn't be had, so they are interpolated plainly, which can put λ a fifth or more off."]}, "run_times": {"this_property": ["Our DFT code, r²SCAN single point, 2 runs (10 atoms): 10 s (64 k-points) and 27 s (576 k-points) on 4 vCPUs (Intel Xeon).", "Our DFT code, r²SCAN relaxation (10 atoms, 256 k-points, 3 steps): 9 s on 16 vCPUs (Intel Xeon).", "Our DFT code, r²SCAN DFPT electron–phonon coupling with its ground state, Boltzmann resistivity and Eliashberg equations (10 atoms, 216 k-points, 8-point q-mesh, 4,096-point fine k- and q-mesh): 26 min on 60 vCPUs (Intel Xeon).", "Our DFT code, r²SCAN DFPT electron–phonon coupling with its ground state, Boltzmann resistivity and Eliashberg equations, stopped early after an imaginary phonon (10 atoms, 128 k-points, 16-point q-mesh): 2.1 min on 60 vCPUs (Intel Xeon).", "Together these used 28 vCPU-hours."]}}